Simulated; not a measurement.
{"formula": "PdF4", "space_group": "Cmce", "property": "optical response and colour of a metal", "method": {"name": "r²SCAN+rVV10", "program": "dft", "known_error": "In our tests on 21 metals, its reflectance near 633 nm missed the measured one by 4 percentage points in the median, but by 19 to 28 in copper, TiN and AuAl₂, and in an earlier test by 38 in VN."}, "notes": ["The spectrum is that of independent particles, without local fields or spin–orbit coupling. The free electrons' damping isn't calculated, but taken as 0.1 eV. The transitions between bands are smeared by 0.1 eV, and their lifetimes, which would smooth peaks and dips, are left out.", "A reflectance is a flat surface's at normal incidence, and the colour is that of its mirror reflection in daylight. They and ε are means over polarisations. The film is free-standing and has that mean ε, and the sunlight is AM1.5G. The sphere is far smaller than the wavelength, and a value for a range is a mean over photon energy.", "Local fields would change ε most for light polarised perpendicular to its layers.", "The lowest plasmon is taken as the first energy at which ε₁ rises through zero with an ε₂ under 2, or under 5 if that zero is sharp. The strongest peak of energy loss can lie far higher."], "caution": "The crystal's structure or ground state is in some doubt; see the notes after the results.", "values": {"unscreened_plasma_energy_of_free_electrons_eV": 0.93, "least_unscreened_plasma_energy_over_polarisations_eV": 0.45, "polarisation_of_plasmon_and_onset": "along a", "lowest_plasmon_eV": 4.03, "interband_onset_eV": 0.32, "width_of_clear_window_above_plasmon_eV": 0.0, "reflectance_percent": {"450 nm": 17, "550 nm": 19, "633 nm": 16, "650 nm": 15}, "permittivity_at_633_nm": {"ε1": 5.3, "ε2": 1.2}, "interband_ε2": {"0.5 eV": 3.7, "0.75 eV": 6.3, "1 eV": 8.6, "1.25 eV": 4.0, "1.5 eV": 1.3, "2 eV": 1.3, "3 eV": 2.4, "5 eV": 11}, "colour_CIELAB": {"L*": 50, "a*": -2, "b*": 2, "C*": 3}, "sunlight_absorbed_by_an_opaque_piece_percent": 80, "daylight_through_a_10_nm_film_percent": 75, "width_of_hyperbolic_range_eV": 0.0, "absorption_of_a_small_sphere_in_water_um2_per_um3": {"400 to 700 nm": 7.0, "700 to 1350 nm": 8.4}, "mean_interband_ε2_from_800_to_2500_nm": 5.3}, "structure": {"cell": {"a": 5.391, "b": 9.394, "c": 4.593}, "sites": [["Pd", "4a", 0, 0, 0], ["F", "8e", 0.25, 0.0894, 0.25], ["F", "8f", 0, 0.1579, 0.7482]], "relaxed_in": "r²SCAN+rVV10", "starting_structure": "a calculated one from the Alexandria database"}, "ground_state": {"method": "r²SCAN+rVV10", "program": "dft", "energy_above_hull_meV_per_atom": 77, "magnetic_order": "none"}, "notes_on_the_results": {"notes": ["The free electrons' plasma energy is 0.93 eV (1.2 along a, 0.4 along b and 1.0 along c). The plasmon is given for light polarised along a, where the crystal conducts best. That polarisation's ε₁ first rises through zero at 0.31 eV, but with an ε₂ of 5.1 that is too damped to count as a plasmon. The lowest zero that is sharp, or has little loss, is the plasmon at 4.03 eV. By axis, the lowest plasmons are: 4.03 eV (a zero at 0.31 eV is too damped) along a, 6.44 eV (a zero at 0.12 eV is too damped) along b and 7.33 eV (a zero at 0.30 eV is too damped) along c.", "Up to 8 eV, the mean ε₂ of the transitions between bands has local peaks of 8.4 at 1.0 eV, 2.8 at 2.4 eV, 6.2 at 3.7 eV and 11 at 5.0 eV. For light polarised along a, the ε₂ of the transitions between bands first reaches 1 at 0.32 eV. It is over 1 at the plasmon, so no clear window, in which it would stay under 1, opens there.", "At 633 nm, depending on the polarisation, it reflects 15% along a, 16% along b and 18% along c, a contrast of 3 points.", "Between 0.5 and 5 eV, a small sphere of it in water absorbs with its most prominent peak at 1.28 eV, where its cross-section for each volume is 16 μm² per μm³ and ε is −2.0 + 4.3i for the polarisation that absorbs most. By 5 eV that cross-section has risen further, to 29. The sphere's plasmon needs ε₁ near −3.5 and a small ε₂.", "From 6.44 eV to 7.51 eV, ε₁ is negative for one polarisation and positive for another, and that is the widest of several such stretches. But to count as hyperbolic it has to be larger in size than ε₂ in both, and no such range is 0.05 eV wide. Within that stretch it comes nearest at 6.97 eV, where ε is 0.38 + 1.7i along a, 0.87 + 1.3i along b and −0.59 + 0.87i along c.", "The remaining notes are on the crystal's structure and ground state.", "The crystal's relaxation began in space group P2_1/c with 10 atoms in the primitive cell, and ended within 0.03 Å of the higher symmetry of space group Cmce.", "The crystal lies 77 meV per atom above another structure of this formula, one from the Materials Project in space group I4_1md.", "In our runs, under 1% of the halogen-rich crystals that began from a measured structure were metals without moments. So the real crystal may distort, split its valences or take moments, and have a gap, though HSE06 seldom opened one in such a metal's own structure."]}, "run_times": {"this_property": ["r²SCAN+rVV10 single point with independent-particle optics (10 atoms, 504 k-points, 49 empty bands, k·p interpolation between the k-points): 2.1 min on 16 vCPUs (AMD EPYC)."]}}